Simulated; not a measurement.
{"formula": "KNaVO3", "space_group": "C2/c", "property": "magnetic ground state among collinear orders", "method": {"name": "r²SCAN+U (U = 1 eV on V)", "program": "dft", "known_error": "On oxides and halides with a U in our tests, it told rightly whether a magnet has a net moment or is an antiferromagnet in 158 of 184, missed measured ordered moments by 0.3 μB on average, and gave an order to 10 of 11 that really have none. Its competing phases and elements may have used any of our builds. Put on one zero, their energies agreed within 0.13 meV per atom in nine of ten, but about one magnetic run in fifty ended in another state."}, "notes": ["The moments are spins alone, and a site's is that within a sphere whose radius is about 0.4 of its atom's shortest bond.", "A label such as O1 counts that element's sites, in the structure's order.", "A U can give moments to a compound with one d electron that really has none, as it does the metal SrVO₃, and VO₂, whose ions really pair."], "caution": "Some of these results are doubtful; see the notes after them.", "structure": {"cell": {"a": 5.727, "b": 10.829, "c": 5.412, "beta": 99.27}, "sites": [["K", "4e", 0, 0.239, 0.25], ["Na", "4e", 0, 0.9265, 0.25], ["V", "4e", 0, 0.556, 0.25], ["O", "4e", 0, 0.7136, 0.25], ["O", "8f", 0.2096, 0.4692, 0.4908]], "relaxed_in": "r²SCAN+U (U = 1 eV on V)", "starting_structure": "a calculated one from the Alexandria database"}, "values": {"magnetic_order": "ferromagnetic", "kind_of_order_is_decided_in_this_method": false, "net_moment_μB_per_formula_unit": 1.0, "magnetisation_T": 0.14, "site_moments_μB": {"V": 0.74, "O1": -0.06}, "list_of_orders": [{"order": "parallel spins", "energy_meV_per_magnetic_atom": 0}, {"order": "spins opposed in none of the V–V pairs at 2.97 Å and half at 5.54 Å", "energy_meV_per_magnetic_atom": 0.1}, {"order": "spins opposed in none of the V–V pairs at 2.97 Å and all at 5.54 Å", "energy_meV_per_magnetic_atom": 0.2}, {"order": "spins opposed in 1/4 of the V–V pairs at 2.97 Å and 3/4 at 5.54 Å", "energy_meV_per_magnetic_atom": 4.8}, {"order": "spins opposed in all of the V–V pairs at 2.97 Å and half at 5.54 Å", "energy_meV_per_magnetic_atom": 18.0}]}, "ground_state": {"method": "r²SCAN+U", "program": "dft", "energy_above_hull_meV_per_atom": 20}, "notes_on_the_results": {"notes": ["By their coarse meshes of k-points, the list's energies can be several meV off.", "The magnetic order is undecided, since the lowest states are too close to rank with confidence. One of them has opposed spins and no net moment, and the values are for another.", "This is the lowest state found from 12 collinear starts. The list's distances and energies, per V, are from rougher runs with fewer k-points, on the structure relaxed from parallel spins. With the full k-points, and relaxed only where that promised a gain, the best other state lies 0.1 meV per V higher. The gap depends on the order: in r²SCAN+U and on the same k-points, another state, with opposed spins and no net moment, has a gap that is 0.10 eV wider. The list leaves out further states, from +9.3 up.", "The electrons with a U may settle in several states, and this is the lowest that a search found in this cell."]}}